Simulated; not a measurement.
{"formula": "Tl3InS3", "space_group": "P2_1/m", "property": "relaxed structure and formation energy", "method": {"name": "r²SCAN+rVV10", "program": "our DFT code"}, "notes": ["A learned potential took the relaxation's first steps, and DFT finished it. No distortion of lower symmetry was looked for, except any that an order of spins or orbitals brings, so the crystal may be unstable against one.", "The values with spin–orbit coupling rest on a further run, with no atom moved. All the others leave it out. In our tests on six compounds, our DFT code and VASP differed by 0.01 eV per atom on average in the coupling's effect on the formation energy.", "The hull is built from a list of measured and predicted phases of these elements, in the same method. Most of those were relaxed by a learned potential and then loosely by DFT, which in a few left the potential's cell as it was.", "Without spin–orbit coupling, which lowers free atoms of Tl, Pb, Bi and Po, the cohesive energy is too high.", "A label such as Tl1 counts that element's sites, in the structure's order.", "The formation energy is relative to hcp Tl, fcc In and orthorhombic S₈.", "Our list of phases has no other structure of this formula, so none was compared.", "Without spin–orbit coupling, a narrow gap in r²SCAN+rVV10 of a compound of Sb, Te, Hg or Tl can be too wide as well as too narrow."], "structure": {"cell": {"a": 8.404, "b": 3.905, "c": 11.355, "beta": 94.47}, "sites": [["Tl", "2e", 0.1098, 0.25, 0.3501], ["Tl", "2e", 0.1575, 0.25, 0.8624], ["Tl", "2e", 0.6624, 0.25, 0.881], ["In", "2e", 0.6129, 0.25, 0.3843], ["S", "2e", 0.1746, 0.25, 0.6041], ["S", "2e", 0.5904, 0.25, 0.1541], ["S", "2e", 0.6042, 0.25, 0.6146]], "relaxed_in": "r²SCAN+rVV10", "before_relaxation": {"source": "a guess, made by putting other elements into another crystal's structure, and relaxing or resizing it with learned potentials", "space_group": "P2_1/m", "cell": {"a": 8.565, "b": 3.929, "c": 11.597, "beta": 95.21}, "sites": [["Tl", "2e", 0.1087, 0.25, 0.3556], ["Tl", "2e", 0.1691, 0.25, 0.8577], ["Tl", "2e", 0.6622, 0.25, 0.8778], ["In", "2e", 0.6094, 0.25, 0.3863], ["S", "2e", 0.1813, 0.25, 0.6034], ["S", "2e", 0.585, 0.25, 0.1585], ["S", "2e", 0.6037, 0.25, 0.6136]]}}, "values": {"formation_energy_eV_per_atom": -0.595, "energy_above_hull_meV_per_atom": 0, "cohesive_energy_eV_per_atom": 3.3, "band_gap_eV": 1.09, "gap_is_direct": false, "least_direct_gap_eV": 1.47, "density_g_per_cm3": 7.37, "volume_Å3_per_atom": 26.54, "magnetic_order": "none", "formation_energy_with_spin_orbit_eV_per_atom": -0.544, "band_gap_with_spin_orbit_eV": 0.99, "least_direct_gap_with_spin_orbit_eV": 1.38, "dimensions_of_bonding": 3, "is_polar": false, "nearest_neighbours_Å": {"In–S": 2.61, "Tl–S": 2.89}, "neighbours": {"Tl1": "5 S (1 at 2.89, 2 at 3.10 and 2 at 3.16 Å) and 2 Tl at 3.72 Å", "Tl2": "3 S (2 at 2.90 and 1 at 2.95 Å) and 4 Tl (2 at 3.72 and 2 at 3.73 Å)", "Tl3": "4 S (2 at 2.89, 1 at 3.03 and 1 at 3.21 Å) and 2 Tl at 3.73 Å [TlS₄, all to one side, with angles of 79, 85, 87 and 160°]", "In": "6 S at 2.61 to 2.67 Å [InS₆ octahedron, angles 85 to 95°]", "S1": "2 In at 2.64 Å and 4 Tl (1 at 2.89, 1 at 2.95 and 2 at 3.16 Å)", "S2": "1 In at 2.61 Å and 5 Tl (2 at 2.89, 2 at 2.90 and 1 at 3.21 Å)", "S3": "3 In (1 at 2.62 and 2 at 2.67 Å) and 3 Tl (1 at 3.03 and 2 at 3.10 Å)"}, "shortest_distances_of_other_pairs_Å": {"In–In": 3.88}, "lowest_mixture_of_other_formulas": [{"formula": "TlInS2", "space_group": "P6_3/mmc", "share_of_atoms": 0.571, "formation_energy_eV_per_atom": -0.714, "structure_is_from": "the Materials Project"}, {"formula": "Tl2S", "space_group": "P3", "share_of_atoms": 0.429, "formation_energy_eV_per_atom": -0.418, "structure_is_from": "the Materials Project"}], "energy_above_that_mixture_meV_per_atom": -7}, "notes_on_the_results": {"notes": ["Through its 5 S, Tl1 shares edges with 4 Tl and 4 In, and corners with 5 Tl (Tl–S–Tl 75 to 166°) and 4 In. Through its 3 S, Tl2 shares edges with 1 Tl and 2 In, and corners with 9 Tl (Tl–S–Tl 75 to 168°). Through its 4 S, Tl3 shares edges with 3 Tl and 2 In, and corners with 8 Tl (Tl–S–Tl 75 to 168°) and 2 In. Through its 6 S, In shares edges with 8 Tl and 4 In, and corners with 6 Tl.", "No moments survive from a start with parallel spins.", "The band gap is indirect, from a point near k = (0.5, 0.1, −0.5) to a point near k = (0, 0.48, 0). The least direct gap lies at a point near k = (0, 0.47, 0). Here k is in the reciprocal axes of the conventional cell."], "on_the_method": {"known_error": "On compounds with a large volume per atom in our tests, it missed measured formation enthalpies by 0.06 eV per atom and volumes by 1.7% on average. Its competing phases and elements may have used any of our builds. Put on one zero, their energies agreed within 0.13 meV per atom in nine of ten, but about one magnetic run in fifty ended in another state."}}, "run_times": {"relaxation_and_ground_state": ["The learned potential PET-MAD, first guess at the structure, which DFT may not use (14 atoms): 11 s on 4 vCPUs (AMD EPYC).", "Our DFT code, r²SCAN+rVV10 single point, 2 runs (14 atoms): 15 s (16 k-points) and 36 s (24 k-points, spin-polarised) on 4 vCPUs (Intel Xeon).", "Our DFT code, r²SCAN+rVV10 relaxation, 2 runs (14 atoms): 11 s (120 k-points, 4 steps) and 14 s (24 k-points, 7 steps) on 16 vCPUs (Intel Xeon).", "Our DFT code, r²SCAN+rVV10 single point with band energies, 3 runs (14 atoms, 24 k-points): from 8 s (bands at 33 k-points) to 12 s (bands at 73 k-points) on 16 vCPUs (Intel Xeon), summing to 29 s.", "Our DFT code, r²SCAN+rVV10 single point with band energies (14 atoms, 24 k-points, bands at 9 k-points): 19 s on 4 vCPUs (Intel Xeon).", "Our DFT code, r²SCAN+rVV10+SOC single point with band energies (14 atoms, 16 k-points, bands at 15 k-points): 11 s on 16 vCPUs (Intel Xeon).", "Together these used 23 vCPU-minutes."]}}